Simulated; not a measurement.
{"formula": "C8H14CaN4O8S2", "space_group": "P-1", "property": "Bader charges", "method": {"name": "r²SCAN+rVV10, with Bader's analysis of the density", "program": "our DFT code", "known_error": "In our tests on over 100 crystals, our DFT code's and VASP's mean charges of an element differed by 0.01 e in the median, and by about 0.3 e at most, in perchlorates, where our DFT code's match a calculation with all the electrons."}, "notes": ["Sites are numbered by element in the order of the structure's list, and are given only where an element's atoms differ by 0.05 e or more.", "A Bader charge is not an oxidation state: in a salt it's usually smaller, and in an alloy it also counts how the atoms share the space.", "Our own script averages the atoms' charges, and gives any maximum of the density on a bond between two like atoms of a non-metal or metalloid to those atoms.", "The remaining notes are on the crystal's structure and ground state.", "In a crystal of molecules, the gap in r²SCAN+rVV10 was typically 35 to 45% narrower than by G₀W₀ in our tests."], "values": {"mean_charges_e": {"Ca": 1.69, "C": 0.85, "O": -1.27, "N": -1.33, "H": 0.51, "S": -0.08}, "charges_of_unlike_sites_e": {"C1": 0.01, "C2": 1.31, "C3": 1.28, "C4": 0.84, "C5": 1.27, "C6": 1.28, "C7": 0.83, "C8": 0.01, "H1": 0.6, "H2": 0.59, "H3": 0.62, "H4": 0.59, "H5": 0.59, "H6": 0.63, "H7": 0.64, "H8": 0.08, "H9": 0.63, "H10": 0.5, "H11": 0.13, "H12": 0.48, "H13": 0.53, "H14": 0.52}, "mean_basin_volumes_Å3": {"Ca": 12.1, "C": 7.6, "O": 16.7, "N": 13.4, "H": 2.7, "S": 28.7}}, "structure": {"cell": {"a": 8.229, "b": 8.974, "c": 10.433, "alpha": 77.25, "beta": 85.99, "gamma": 71.57}, "sites": [["Ca", "2i", 0.0485, 0.2425, 0.2915], ["C", "2i", 0.2603, 0.444, 0.9917], ["C", "2i", 0.315, 0.5001, 0.8651], ["C", "2i", 0.3628, 0.3061, 0.0733], ["C", "2i", 0.3578, 0.1703, 0.6885], ["C", "2i", 0.3885, 0.9151, 0.4415], ["C", "2i", 0.4025, 0.3453, 0.4845], ["C", "2i", 0.4137, 0.7126, 0.0937], ["C", "2i", 0.4434, 0.7711, 0.5336], ["O", "2i", 0.0353, 0.1767, 0.0851], ["O", "2i", 0.0353, 0.514, 0.288], ["O", "2i", 0.067, 0.9753, 0.6544], ["O", "2i", 0.0713, 0.7225, 0.4967], ["O", "2i", 0.2304, 0.614, 0.7792], ["O", "2i", 0.252, 0.0299, 0.4459], ["O", "2i", 0.3243, 0.2375, 0.1852], ["O", "2i", 0.3413, 0.4808, 0.4093], ["N", "2i", 0.3078, 0.308, 0.597], ["N", "2i", 0.4742, 0.7646, 0.9747], ["N", "2i", 0.4821, 0.4191, 0.8303], ["N", "2i", 0.4934, 0.9373, 0.3335], ["H", "2i", -0.016, 0.6155, 0.227], ["H", "2i", 0.0605, 0.8079, 0.9717], ["H", "2i", 0.0539, 0.819, 0.4272], ["H", "2i", 0.1191, 1.0004, 0.7247], ["H", "2i", 0.1142, 0.0712, 0.0786], ["H", "2i", 0.1404, 0.5232, 0.3193], ["H", "2i", 0.1438, 0.9868, 0.577], ["H", "2i", 0.1331, 0.5036, 0.0232], ["H", "2i", 0.1757, 0.6447, 0.4732], ["H", "2i", 0.1919, 0.3886, 0.6107], ["H", "2i", 0.3654, 0.7456, 0.6183], ["H", "2i", 0.3999, 0.8714, 0.9203], ["H", "2i", 0.4492, 0.0457, 0.2672], ["H", "2i", 0.471, 0.5382, 0.2598], ["S", "2i", 0.2171, 0.8061, 0.1471], ["S", "2i", 0.2415, 0.1371, 0.826]], "relaxed_in": "r²SCAN+rVV10", "starting_structure": "a measured one from the Crystallography Open Database"}, "ground_state": {"method": "r²SCAN+rVV10", "program": "our DFT code", "energy_above_hull_meV_per_atom": 95, "magnetic_order": "none"}, "notes_on_the_results": {"notes": ["The remaining notes are on the crystal's structure and ground state.", "Its volume ends 5% smaller than in the measured structure from which it began. The calculation leaves out thermal and zero-point expansion."]}, "run_times": {"this_property": ["Our DFT code, r²SCAN+rVV10 single point with Bader charges (74 atoms, 60 k-points): 43 s on 16 vCPUs (Intel Xeon)."]}}